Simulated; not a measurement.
{"formula": "BaMoO4", "space_group": "I4_1/a", "property": "the band gap as a Kohn–Sham gap plus an explicit derivative discontinuity", "method": {"name": "the GLLB-SC potential, starting from the crystal as relaxed in r²SCAN", "program": "GPAW 26.7.0", "run_in": "GLLB-SC", "in_general": "Kuisma and colleagues' potential (2010) models exact exchange, and jumps when an electron is added. It runs self-consistently on the ground state's structure, in any antiferromagnetic order, without spin–orbit coupling. Against measured gaps (Tran and Blaha's list, 2017), at measured cells, ours err by 0.35 eV without bias for 29 common s–p semiconductors. They average 0.8 eV too high for 19 wide-gap insulators, and 0.9 too low for four copper(I) compounds. GPAW gives the levels and the discontinuity, and our own scripts find the band edges. Any check in JDFTx uses pseudopotentials from an atomic solver of our own, since it can't read GPAW's files."}, "structure": {"origin_choice": 2, "cell": {"a": 5.615, "c": 12.761}, "sites": [["Ba", "4a", 0, 0.25, 0.125], ["Mo", "4b", 0, 0.25, 0.625], ["O", "16f", 0.1209, 0.0177, 0.7025]], "relaxed_in": "r²SCAN", "starting_structure": "a measured one from the Crystallography Open Database"}, "values": {"band_gap_in_GLLB-SC_in_eV": 6.44, "excess_of_the_least_direct_gap_over_the_band_gap_in_GLLB-SC_in_eV": 0}, "notes_on_the_results": {"notes": ["Band gap in GLLB-SC, by GPAW, on the structure that r²SCAN gave: 6.44 eV, direct, at Γ.", "The Kohn–Sham levels lie 4.90 eV apart, and the derivative discontinuity raises the empty ones by 1.54 eV.", "Band gap in r²SCAN itself, by our DFT code in the ground state: 4.51 eV, direct, at Γ."]}, "run_times": {"this_calculation": ["GPAW, GLLB-SC ground state and band-edge search (12 atoms, 4×4×4 k-mesh): 2.2 min on 16 vCPUs (Intel Xeon)."]}}